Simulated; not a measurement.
{"title": "Selective deposition: binding and first reactions of pyridine on amorphous TiO₂ with 4.1 OH per nm²", "notation": "A star marks what is bound to the surface. py is pyridine.", "series": [{"series": "Selective deposition: pyridine on each surface", "what_changes": "the surface"}, {"series": "Selective deposition: each inhibitor on amorphous TiO₂ with 4.1 OH per nm²", "what_changes": "the inhibitor"}], "method": {"slab": "The slab is a free film of fixed area, which a learned potential quenched from the melt and r²SCAN+rVV10 relaxed. Its lower part is held, and its back is bare. r²SCAN+rVV10 chose the places of three split water molecules on top, and found none of the potential's annealed forms lower. For this record DFT relaxed all but the 47 held atoms of the slab's 117 (Ti₃₆H₆O₇₅), in a periodic cell of 13.00 by 13.00 Å at 120° (1.46 nm²) that is 30 Å high.", "dft": "Plane-wave PAW DFT, with a cutoff of 540 eV (around which the plane waves fade out), the Γ point alone, Gaussian smearing of 0.01 eV and a dipole correction. Each gas is one molecule in a box, at the same cutoff. Structures were converged on r²SCAN+rVV10's own forces, to 0.03 eV/Å unless a doubt says otherwise, by our optimiser, in which a learned potential only chooses the next point. Each energy is then a single point with a search for lower electronic states, magnetic ones included. The values in HSE06-D3(BJ), optB88-vdW, rev-vdW-DF2 and ωB97M-V are such single points on r²SCAN+rVV10's structures, and not those methods' own minima or saddles. The values on a finer k-mesh are single points on the same structures.", "search_for_poses": "Poses of the whole molecule were proposed by the learned potential PET-MAD-S 1.6.0 and another learned potential, from 240 starts and by brief heating. DFT relaxed 6 of the lowest. The bound state is the lowest that stayed whole, of those and of the reactions' own starts, and a lower one may exist.", "search_for_reactions": "The sorts of reaction were chosen by rule, from the molecule's groups and the face's sites. Each was searched with the potential PET-MAD (PET-MAD-S 1.6, learned from r²SCAN without spin), with D3(BJ) added, from many docked starts at a few sites of each kind and from the lowest poses, by climbing from half-made bonds and by driving them. DFT followed the likeliest paths of the likeliest sorts, going by their tops and by how firmly their products are held. A product is its own path's, and a lower one may lie at another site. No barrier was searched for between the gas, the bound state and a path's own start. A lower path, or another reaction altogether, may exist.", "states": "All of these are r²SCAN+rVV10's, unless a key names another method. An atom's number is its place in the cell, and a bonded neighbour is any atom within about 1.3 times the sum of the covalent radii, which at a saddle can be a mere contact. Energies count from the surface before the step, with any arriving gas far away. An imaginary wavenumber is from DFT's curvature along a direction that the optimiser's model gave, so its size is a lower limit. A slab's gap and edges are those of the whole thin slab at its k-points, surface states and underside included, so they aren't the material's own. Where a molecule has no bound empty level, its LUMO is a state of its box. The dipole is the whole cell's, and is positive where its positive end is on top. Positions are those of the molecule and the atoms that hold it, with the vacuum along +z."}, "known_errors": ["This method's transition states missed our check against measurements: r²SCAN+rVV10 put 18 of 19, mostly of small molecules on silicon and metals, lower against the gas than experiments do, and was off by 0.38 eV on average (76% of their mean size, or 3.7 decades in a rate at 250 °C), and rev-vdW-DF2 by 0.30 eV (59%). A second check judged r²SCAN+rVV10's mean errors by pass marks that we fixed beforehand. Its measurements are mostly of small molecules, and its desorptions mostly of weakly bound ones, near 200 K. The 55 free-energy barriers to desorption from metals were 22% off, mostly too high, which passes, but is no better than guessing one value for all (rev-vdW-DF2 was 30% off, mostly too low, and misses). Without Au and Ag r²SCAN+rVV10's error is 32%, which would miss. The 31 on bare oxides and graphite were 18% off, which passes (rev-vdW-DF2 was 29% off, and misses). The 20 prefactors of desorption were 1.5 decades off, mostly too high, which only just passes, but is no better than guessing one value for all. The 16 free-energy barriers to a first reaction on metals were 26% off, mostly too low, which misses (rev-vdW-DF2 was 26% off, mostly too low, and misses). The 14 free-energy barriers to a layer's decomposition on metals were 51% off, mostly too high, which misses, and is no better than guessing one value for all (rev-vdW-DF2 was 50% off, and misses). The worst was four times too high, in a perfect layer that left its fragments no free site, and 3 more layers gave no value. The 10 chances that a precursor reacts at a collision were 4.2 decades off, too high in 8, which misses, and is no better than guessing one value for all (rev-vdW-DF2 was 4.0 decades off, too high in 8, and misses). About half of those references are our estimates from the dose that saturates a face, whereas the calculation is for its best site. The 12 chances that H₂ or CH₄ reacts at a collision with a metal were 1.6 decades off, too high in 12, which passes (rev-vdW-DF2 was 1.0 decades off, too high in 10, and passes). The 43 full layers' densities were 27% off, which misses. On metals the outcome was right for 42 of 43 molecules that react on heating, and 18 of 27 that leave whole, which misses. Another 5 of its slowest cases hadn't ended. No rate was checked for a precursor of Mo, Ru or Hf, on a native oxide, or for any precursor on a layer.", "In r²SCAN+rVV10, 39 bound states moved by 0.02 eV on average (1% of the binding), and by 0.2 eV at most. The tops of 34 fastest reactions moved by 0.11 eV (11% of the barrier): four were lower by 0.1 to 0.5 eV, and three were higher, the worst by 0.8 and 1.2 eV. Once a slower reaction's top fell by 0.5 eV, which made it the fastest. Both searches share their potentials and their rules for sites, so they can miss the same path.", "Outside the rates, energies are electronic ones, extrapolated to no smearing, with no zero-point, thermal or entropy terms and no spin–orbit coupling. They hold for this slab and coverage, and the slab's size wasn't varied for this case.", "The face is one ideal slab, without steps, defects or impurities other than any that its description names, and it carries one such molecule in each cell.", "These are calculated steps on ideal slabs, and no forecast of whether or where a film grows, even where the methods agree. A rule that we built on such steps called 22 of 50 published cases of selective deposition rightly (44%), where always saying “no selectivity” gets 25."], "binding": {"value": {"quantity": "adsorption energy, which is negative where it binds. With its sign turned it's the barrier to desorption, if none lies in the way of adsorption", "eV": {"r²SCAN+rVV10": -1.39, "HSE06-D3(BJ)": -1.44, "optB88-vdW": -1.4, "rev-vdW-DF2": -1.22, "ωB97M-V": -1.41, "r²SCAN+rVV10 on a finer k-mesh": -1.39}, "agreement": "The slab's 5 methods with dispersion agree on the sign, and span 0.22 eV, or 16% of r²SCAN+rVV10's value."}, "relaxed_poses_above_the_lowest_in_r²SCAN+rVV10_eV": "0.00 (it reacted), 0.00 (it reacted), 0.05, 0.07, 0.08, 0.44. These are the relaxations' own energies, before any search for a lower magnetic state.", "held_by": "1 bond between its N and the face's Ti", "shortest_distances_Å": {"its N to the face's Ti": 2.25}, "states": {"the surface alone": {"bonded_neighbours_Å": {"Ti100": "O11 1.80, O115 1.81, O89 1.87, O71 1.91, O50 2.20"}, "bader_charges_e": {"Ti100": 2.33}, "gap_eV": {"r²SCAN+rVV10": 3.22, "HSE06-D3(BJ)": 4.4}, "band_edges_from_the_vacuum_eV": {"r²SCAN+rVV10": {"highest_filled": -7.82, "lowest_empty": -4.6}, "HSE06-D3(BJ)": {"highest_filled": -8.55, "lowest_empty": -4.15}}, "dipole_e_Å": 0.3}, "the free molecule": {"bonded_neighbours_Å": {"N121": "C120 1.33, C122 1.33", "C122": "H127 1.09, N121 1.33, C123 1.39"}, "bader_charges_e": {"N121": -1.24, "C122": 0.58}, "homo_lumo_gap_eV": {"r²SCAN+rVV10": 4.56, "HSE06-D3(BJ)": 5.78}}, "the bound molecule": {"bonded_neighbours_Å": {"Ti100": "O115 1.81, O11 1.88, O89 1.90, O71 1.93, O50 2.24, N121 2.25", "N121": "C120 1.34, C122 1.34, Ti100 2.25", "C122": "H127 1.08, N121 1.34, C123 1.38"}, "bader_charges_e": {"Ti100": 2.36, "N121": -1.33, "C122": 0.56, "sum over the atoms from the gas": 0.12}, "gap_eV": {"r²SCAN+rVV10": 3.17, "HSE06-D3(BJ)": 4.16}, "dipole_e_Å": 0.82}}, "vibrations": {"method": "r²SCAN+rVV10, harmonic, with imaginary wavenumbers written as negative", "moving_atoms": "C5H5N", "zero_point_energy_less_the_reactants_eV": 0.07, "wavenumbers_per_cm": [3205, 3199, 3189, 3186, 3172, 1642, 1611, 1519, 1478, 1388, 1324, 1245, 1181, 1099, 1097, 1060, 1038, 1024, 1008, 974, 891, 773, 715, 665, 648, 439, 399, 197, 155, 139, 78, 61, 36]}, "positions_Å": "O11 -1.14 9.09 13.94; O50 0.46 6.88 13.83; O71 -1.81 6.93 15.57; O89 1.38 8.93 15.30; Ti100 -0.38 8.22 15.42; O115 -0.89 9.28 16.79; C118 1.46 4.63 18.41; C119 2.18 5.02 17.29; C120 1.69 6.05 16.50; N121 0.54 6.67 16.78; C122 -0.16 6.30 17.86; C123 0.27 5.29 18.70; H124 1.81 3.83 19.04; H125 3.10 4.53 17.01; H126 2.22 6.39 15.62; H127 -1.08 6.84 18.03; H128 -0.32 5.03 19.57"}, "reactions": [{"sort": "a reaction in which the face's O–H bond parts", "equation": "pyridine → C₅H₅N(H)*, with what it took from the face in brackets", "reacting_bonds": {"where_the_path's_search_began": "as in a pose that reacted while it was relaxed", "bonds_to_form": ["N121–H111"], "bonds_to_break": ["O81–H111"]}, "outcome": "No barrier was found along this path. DFT followed it downhill to the reacted state. It starts 0.52 eV below the reactants apart, with the gas's nearest atom 2.2 Å from one of the surface's.", "values": [{"quantity": "reaction energy with all the products on the surface, from the reactants apart", "eV": {"r²SCAN+rVV10": -1.44, "HSE06-D3(BJ)": -1.61, "optB88-vdW": -1.61, "rev-vdW-DF2": -1.4, "ωB97M-V": -1.44, "r²SCAN+rVV10 on a finer k-mesh": -1.44}, "agreement": "The slab's 5 methods with dispersion agree on the sign, and span 0.21 eV, or 15% of r²SCAN+rVV10's value."}], "states": [{"state": "the path's start", "is": "no minimum, but the point from which DFT's free relaxation began, as the potential's search placed it", "energy_eV": -0.52, "lengths_Å": {"N121–H111": 2.21, "O81–H111": 0.98}}, {"state": "the path's end", "is": "a minimum", "energy_eV": -1.44, "lengths_Å": {"N121–H111": 1.07, "O81–H111": 1.55}, "bonded_neighbours_Å": {"O81": "Ti73 1.69", "H111": "N121 1.07", "N121": "H111 1.07, C122 1.34, C120 1.34"}, "bader_charges_e": {"O81": -1.05, "H111": 0.56, "N121": -1.35, "sum over the atoms from the gas": 0.31}, "gap_eV": {"r²SCAN+rVV10": 3.21, "HSE06-D3(BJ)": 4.38}, "dipole_e_Å": 0.7}], "positions_Å": {"the path's end": "Ti73 5.43 10.81 13.95; O81 5.74 11.13 15.57; H111 7.17 11.39 16.10; C118 10.53 13.01 16.81; C119 10.48 11.65 16.50; C120 9.24 11.07 16.28; N121 8.13 11.80 16.37; C122 8.15 13.11 16.66; C123 9.36 13.74 16.89; H124 11.49 13.49 16.97; H125 11.36 11.03 16.45; H126 9.12 10.02 16.02; H127 7.19 13.61 16.67; H128 9.37 14.80 17.12"}}], "rates": {"about": "Rates are by transition-state theory, from each named method's energies on r²SCAN+rVV10's structures, with a value for each temperature. The spread is the range of the methods' logarithms. rev-vdW-DF2 and optB88-vdW are close kin, so their agreement shows little. Gases are ideal, with their translation, rigid rotation, symmetry number and spin. Calculated vibrations are r²SCAN+rVV10's harmonic ones, of the whole molecule and of the surface's light atoms that it engages. A small imaginary one counts as real, and any under 50 cm⁻¹ is raised to that. Every site is taken to cover 0.2 nm², to match the calculated one, to ignore its neighbours and to trap each molecule that strikes it while it's empty. Desorption follows from that by detailed balance. “At once” marks a constant over kT/h, about 10¹³ s⁻¹, where this theory fails and no spread is given. A reaction's rate is how fast an unreacted site is converted for good, if that were its only reaction. A product can fall back until its by-product leaves, or until a further step uses it up, which is assumed to take a second. Only the time that a site spends unreacted is counted, so a rate can exceed that step's. A reaction with no barrier, whose product lies below the bound molecule, is taken straight from the gas, with no wait as that molecule, so its rate is an upper limit. The rate includes the wait for a molecule, so it can't exceed the collisions, and methods that all reach that limit may still differ on the barrier. Tunnelling, other conformers and a weakly bound molecule's free gliding are left out, so the spread isn't the whole error. These are single steps on an ideal face, and not rates of growth.", "celsius": [150, 250, 350, 450], "gas_pressure_Pa": 10, "log10_collisions_with_a_site_per_second": [4.5, 4.4, 4.4, 4.3], "the_whole_molecule": {"vibrations": "calculated", "entropy_of_adsorption_J_per_mol_K_at_250_C_and_1_bar": -170, "desorption": {"log10_prefactor_per_second_at_250_C": 17.1, "arrhenius_activation_energy_eV_at_250_C": {"r²SCAN+rVV10": 1.25, "rev-vdW-DF2": 1.09, "optB88-vdW": 1.26, "HSE06-D3(BJ)": 1.3, "ωB97M-V": 1.27}, "log10_rate_constant_per_second": {"r²SCAN+rVV10": [2.1, 5.0, 6.9, 8.3], "rev-vdW-DF2": [4.1, 6.6, 8.3, 9.5], "optB88-vdW": [2.0, 4.9, 6.9, 8.2], "HSE06-D3(BJ)": [1.6, 4.6, 6.6, 8.0], "ωB97M-V": [1.9, 4.8, 6.8, 8.2], "spread": [2.5, 2.0, 1.7, 1.5]}}, "log10_share_of_sites_taken_if_it_did_not_react": {"r²SCAN+rVV10": [0.0, -0.7, -2.6, -4.0], "rev-vdW-DF2": [-0.2, -2.2, -3.9, -5.1], "optB88-vdW": [0.0, -0.6, -2.5, -3.9], "HSE06-D3(BJ)": [0.0, -0.4, -2.2, -3.6], "ωB97M-V": [0.0, -0.6, -2.4, -3.8], "spread": [0.2, 1.8, 1.7, 1.5]}}, "reactions": [{"equation": "pyridine → C₅H₅N(H)*, with what it took from the face in brackets", "note": "No barrier was found on the path to its product. By r²SCAN+rVV10 at 150 °C its product mostly falls back, so its rate rests on the assumed further step, and would be higher if that is quicker.", "vibrations": "calculated", "log10_rate_of_first_reaching_its_product_per_site_per_second": {"r²SCAN+rVV10": [4.5, 4.4, 4.4, 4.3], "rev-vdW-DF2": [4.5, 4.4, 4.4, 4.3], "optB88-vdW": [4.5, 4.4, 4.4, 4.3], "HSE06-D3(BJ)": [4.5, 4.4, 4.4, 4.3], "ωB97M-V": [4.5, 4.4, 4.4, 4.3], "spread": [0.0, 0.0, 0.0, 0.0]}, "log10_rate_per_site_per_second": {"r²SCAN+rVV10": [2.9, -0.1, -2.2, -3.7], "rev-vdW-DF2": [2.4, -0.5, -2.5, -3.9], "optB88-vdW": [4.3, 1.5, -0.8, -2.4], "HSE06-D3(BJ)": [4.3, 1.5, -0.8, -2.4], "ωB97M-V": [2.9, -0.1, -2.2, -3.7], "spread": [1.9, 2.0, 1.7, 1.5]}}]}, "notes_on_the_results": {"doubts": ["This is one patch of 1.5 nm² of one glass, whose sites differ from each other and from other patches'. It has a hollow about 5 Å deep. In r²SCAN+rVV10 its three water molecules gain 1.35, 1.05 and 0.44 eV in turn, so the last is too weakly bound to stay even in moist air, and the second would probably desorb in a hot, dry reactor."]}, "run_times": ["placing of the adsorbate's starts, by geometry alone: 3 s on 4 vCPUs (Intel Xeon).", "relaxations with a learned potential, and not DFT, 2 runs (128 atoms): 2 to 56 s each on one shared H100.", "anneals by molecular dynamics, and relaxations with a learned potential, and not DFT, 2 runs (128 atoms): 36 to 52 s each on one shared H100.", "search for poses with the learned potential PET-MAD-S 1.6.0 and D3 (128 atoms): 1,418 s on 16 vCPUs (AMD EPYC).", "r²SCAN+rVV10 relaxation, with the learned potential PET-MAD choosing the steps, 9 runs (117 to 128 atoms): 46 to 77 s each on 16 vCPUs (AMD EPYC).", "r²SCAN+rVV10 single point, with a search for lower electronic states, 9 runs (117 to 128 atoms): 94 to 566 s each on 16 vCPUs (AMD EPYC).", "r²SCAN+rVV10 relaxation of a molecule in the DFT code, with the learned potential PET-MAD choosing the steps (11 atoms): 21 s on 8 vCPUs (AMD EPYC).", "r²SCAN+rVV10 single point of a molecule in the DFT code, with a search for lower electronic states, 2 runs (11 atoms): 27 to 37 s each on 8 vCPUs (AMD EPYC).", "r²SCAN+rVV10 search for saddles and their ends in the DFT code, with the learned potential PET-MAD choosing the steps (128 atoms): 240 s on 16 vCPUs (AMD EPYC).", "rev-vdW-DF2 single point of a molecule in the DFT code, with a search for lower electronic states (11 atoms): 18 s on 8 vCPUs (AMD EPYC).", "optB88-vdW single point of a molecule in the DFT code, with a search for lower electronic states (11 atoms): 22 s on 8 vCPUs (AMD EPYC).", "HSE06-D3(BJ) single point of a molecule in the DFT code, with a search for lower electronic states (11 atoms): 22 s on 8 vCPUs (AMD EPYC).", "ωB97M-V single point of a molecule in the DFT code, with a search for lower electronic states (11 atoms): 49 s on 8 vCPUs (AMD EPYC).", "rev-vdW-DF2 single point, with a search for lower electronic states, 3 runs (117 to 128 atoms): 44 to 56 s each on 16 vCPUs (AMD EPYC).", "optB88-vdW single point, with a search for lower electronic states, 3 runs (117 to 128 atoms): 42 to 74 s each on 16 vCPUs (AMD EPYC).", "HSE06-D3(BJ) single point, with a search for lower electronic states, 3 runs (117 to 128 atoms): 23 to 25 s each on one H200.", "ωB97M-V single point, with a search for lower electronic states, 3 runs (117 to 128 atoms): 42 to 53 s each on one H200.", "r²SCAN+rVV10 force constants by finite differences in the DFT code, 3 runs (117 to 128 atoms): 148 to 946 s each on 16 vCPUs (AMD EPYC).", "r²SCAN+rVV10 force constants by finite differences in the DFT code (11 atoms): 182 s on 8 vCPUs (AMD EPYC)."]}